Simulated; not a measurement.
{"formula": "K2CdP2O6", "space_group": "C2/m", "property": "band gap", "method": {"name": "HSE06, without phonons or spin–orbit coupling, but for the values that name the coupling", "program": "dft", "known_error": "In our tests on crystals other than halides to which it gave 4 to 6 eV, HSE06 missed 14 measured band gaps by 0.4 eV on average, nearly always too narrow, and 28 edges of absorption by as much, either way."}, "notes": ["Coordinates of k are in the reciprocal axes of the conventional cell."], "values": {"band_gap_eV": 5.2, "gap_type": "indirect", "valence_top_at": "zone-boundary point k = (0.5, 0.5, −0.5)", "conduction_bottom_at": "zone-boundary point k = (0, 0, 0.5)", "least_direct_gap_eV": 5.56, "least_direct_gap_at": "zone-boundary point k = (0, 0, 0.5)", "band_gap_with_spin_orbit_eV": 5.2}, "structure": {"cell": {"a": 9.927, "b": 5.659, "c": 6.614, "beta": 121.98}, "sites": [["K", "4i", 0.2135, 0, 0.6943], ["Cd", "2a", 0, 0, 0], ["P", "4i", 0.4565, 0, 0.3096], ["O", "4i", 0.2754, 0, 0.1716], ["O", "8j", 0.0258, 0.2746, 0.2702]], "relaxed_in": "r²SCAN", "starting_structure": "a calculated one from the Alexandria database"}, "ground_state": {"method": "r²SCAN", "program": "dft", "energy_above_hull_meV_per_atom": 31, "band_gap_eV": 4.23, "magnetic_order": "none"}, "notes_on_the_results": {"notes": ["Spin–orbit coupling doesn't change the gap in r²SCAN on this structure, and so is taken not to change HSE06's."]}, "run_times": {"this_property": ["HSE06 single point with band energies (11 atoms, 36 k-points, bands at 3 k-points): 13 s on 16 vCPUs (Intel Xeon).", "r²SCAN+SOC single point with band energies (11 atoms, 60 k-points, with a search for the band edges over many further k-points): 16 s on 16 vCPUs (Intel Xeon).", "Together these used 7.7 vCPU-minutes.", "Of these, the runs added for a study of the band edges with spin–orbit coupling (methods run: r²SCAN+SOC) used 4.3 vCPU-minutes.", "A calculation may also rest on runs that weren't added for it."]}}